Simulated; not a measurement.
{"material": "amorphous SiO₂/largely crystalline HfO₂ with an oxide layer of 75% W and 25% Ce", "family": "dipole layers between amorphous silica and largely crystalline hafnia", "design": {"dopant": "W", "codopant": "Ce", "share": 25}, "added_cations_1e14_per_cm2": {"Ce": 1.81, "W": 5.44}, "method": "Learned potentials made this structure. NEP89 quenched the two films, and PET-MAD relaxed them, and then, with every mass set to 25 u, melted the middle of the stack at 5000 K, held it at 3200 K for 4.5 ps, cooled it to 1400 K in 9 ps and then to 100 K, and relaxed it. r²SCAN at 500 eV (PAW, Γ point, dipole correction) then relaxed it for up to 12 steps, towards 0.12 eV/Å. Atoms tagged 0 stayed where the potentials put them, and those tagged 2 moved as one body. The undoped stacks' and crystalline oxides' values were calculated beforehand in the DFT code, with the same PAW files. A threshold shift is the vacuum step of a blank, which is the same stack with a layer of HfO₂, less this stack's.", "check_against_measurements": "This method missed its check: for six elements, differences between mean shifts were 0.32 V off, where 0.25 was allowed and predicting no change gives 0.44. That supports a large change's direction, and not its size. The other quantities are unchecked. No measured shift was compared for Ce. No measured shift was compared for W.", "limits": "There is no silicon channel, gate metal or fixed charge, and the layer was put at the interface by hand. The potentials have no explicit long-range electrostatics. PET-MAD's energies favour large dipoles more than r²SCAN's do, so it probably exaggerates differences between layers. The slab's free faces can set its gap. The melt's height is fixed by an assumed volume for each oxide, which the added thickness mostly repeats.", "note": "This is one small glass. Its step scatters from glass to glass by 0.6 to 1.2 V, depending on the layer, so only the mean of many is a prediction. A state's shares are as the DFT code divides it among the atoms, and another division would give other shares.", "zero_of_the_shifts": "The blank only adds HfO₂ to HfO₂, which should shift nothing, yet its vacuum step lies 0.26 ± 0.05 V from that of the stack with no layer, for an unknown cause. So the zero of these shifts is unsure by about that much, and those from the blank were mostly more negative than the measured ones.", "threshold_shift_of_all_cells_V": {"mean": -0.38, "standard_error": 0.066, "cells": 123, "mean_from_the_stack_with_no_layer": -0.108}, "r2SCAN": {"vacuum_step_hafnia_less_silica_eV": -1.052, "slab_gap_eV": 1.424, "highest_filled_state_shares": {"O": 0.93, "Si": 0.0, "Hf": 0.06, "W": 0.0, "Ce": 0.0}, "lowest_empty_state_shares": {"O": 0.04, "Si": 0.0, "Hf": 0.0, "W": 0.01, "Ce": 0.96}, "threshold_shift_V": -0.739, "largest_force_left_eV_per_angstrom": 0.118, "dopants": {"Ce": {"effective_coordination_number": 4.0, "oxygen_bond_angstrom": 2.146, "share_of_its_oxygens_on_Si": 0.33, "share_of_its_oxygens_on_Hf": 0.22}, "W": {"effective_coordination_number": 4.42, "oxygen_bond_angstrom": 1.833, "share_of_its_oxygens_on_Si": 0.3, "share_of_its_oxygens_on_Hf": 0.41}}, "Si_O_Si_bridges": 42, "oxygens_on_one_Si": 12, "O_O_bonds": 0}, "structure_from_the_learned_potentials": {"cell_angstrom": [10.5, 10.5, 30.0], "elements": "O O Si O Si O Si O O O O Si O Si O O Si O O O O O O Si O O O O Si O O O Si Si Si O O Si O O Si O Si O O Si Si O O Si O Si Si O Si Si O O O O O O O O O O O Si O O Si Si Hf O O Hf O Hf Hf O O O O O O Hf O Hf O O O O O Hf Hf O Hf Hf O O Hf Hf O O Hf Hf Hf O O Hf O Hf O O O O O O Hf Hf O O O Hf O Hf O O O O O O O O O O O O Hf O O O Hf Hf O O W O W O O O O W Ce O O O O O W O O O O Ce O O O O W O W O", "tags": "111000110001001010101111110011110111101001001100010100001011100110110101222222112212222211212222122111211211212111222212121211211121111121121121111111111111111111111111111111", "positions_angstrom": [[7.001, 4.732, 13.092], [3.389, 6.3, 9.347], [1.015, 3.527, 12.627], [10.055, 2.446, 8.806], [4.059, 4.326, 5.856], [10.076, 6.903, 7.648], [2.778, 7.712, 10.002], [7.852, 9.775, 14.109], [9.13, 8.247, 5.769], [6.52, 6.773, 7.611], [8.006, 0.011, 5.701], [2.748, 6.211, 12.722], [5.602, 4.932, 5.79], [1.937, 6.441, 5.548], [1.209, 7.566, 9.58], [5.473, 0.71, 6.438], [5.988, 8.45, 11.441], [7.048, 4.171, 7.843], [6.963, 9.737, 11.334], [9.766, 10.467, 7.554], [8.981, 0.304, 9.984], [5.605, 8.087, 9.867], [3.086, 9.331, 9.566], [3.033, 0.506, 9.234], [6.256, 2.77, 9.902], [9.41, 9.203, 12.001], [3.003, 5.303, 5.01], [2.064, 6.485, 7.173], [9.378, 9.495, 13.614], [5.684, 0.805, 14.506], [1.623, 4.051, 8.977], [5.254, 7.143, 14.615], [3.913, 1.186, 6.282], [8.445, 9.461, 10.701], [7.036, 4.095, 9.459], [2.781, 7.365, 11.572], [10.18, 3.161, 13.564], [9.46, 9.825, 6.064], [6.528, 5.543, 10.058], [7.665, 1.368, 7.896], [1.809, 9.397, 5.806], [8.175, 8.188, 9.632], [6.841, 5.403, 6.788], [6.835, 9.361, 7.814], [9.97, 8.236, 14.437], [0.909, 2.745, 9.655], [6.793, 7.977, 8.67], [0.389, 10.054, 5.28], [3.007, 0.001, 5.573], [4.793, 2.55, 10.556], [3.948, 2.685, 5.564], [3.116, 4.726, 8.886], [1.074, 7.456, 8.009], [0.328, 6.162, 5.243], [9.141, 1.09, 8.57], [9.542, 6.713, 6.121], [3.929, 3.791, 9.941], [3.537, 4.511, 7.337], [4.285, 1.077, 10.084], [4.853, 2.562, 12.16], [0.514, 3.188, 11.144], [3.166, 1.264, 7.728], [1.465, 8.93, 7.368], [1.698, 1.297, 9.746], [1.574, 5.102, 12.606], [2.218, 7.992, 5.044], [10.207, 0.403, 14.018], [7.155, 0.419, 15.049], [8.254, 5.712, 6.008], [4.007, 8.945, 16.016], [6.946, 0.243, 6.944], [9.729, 1.897, 14.516], [9.9, 8.809, 24.553], [2.896, 2.312, 22.984], [8.145, 4.716, 24.979], [8.148, 0.901, 23.464], [9.894, 2.314, 22.981], [4.647, 0.901, 23.467], [6.352, 5.219, 20.798], [7.097, 0.348, 19.298], [2.896, 7.559, 22.967], [1.148, 9.953, 24.985], [9.333, 6.168, 11.887], [8.151, 9.958, 24.985], [9.898, 5.032, 23.165], [6.398, 8.81, 24.557], [6.396, 10.286, 23.175], [1.149, 6.147, 23.447], [8.243, 1.115, 21.344], [6.958, 10.321, 16.542], [4.644, 9.957, 24.99], [1.03, 6.318, 21.418], [9.903, 7.56, 22.965], [2.898, 3.565, 24.565], [6.397, 3.568, 24.56], [8.145, 2.272, 24.936], [2.845, 7.173, 20.795], [9.896, 3.566, 24.563], [9.899, 10.286, 23.169], [4.214, 5.552, 12.924], [2.85, 3.534, 21.118], [9.676, 4.707, 20.502], [4.649, 2.27, 24.941], [0.81, 3.585, 21.14], [6.377, 1.929, 20.75], [1.148, 0.9, 23.463], [2.807, 5.613, 17.918], [4.652, 6.288, 21.365], [1.148, 7.511, 24.923], [2.758, 10.486, 20.431], [1.148, 4.71, 24.981], [6.617, 6.65, 17.347], [1.352, 1.019, 21.477], [0.03, 2.332, 15.924], [6.398, 5.033, 23.159], [8.15, 7.517, 24.918], [6.393, 2.312, 22.98], [2.899, 5.03, 23.167], [10.102, 7.758, 20.739], [8.148, 6.15, 23.445], [4.977, 3.608, 20.889], [4.649, 4.714, 24.981], [5.472, 1.886, 18.605], [2.897, 8.808, 24.555], [1.365, 8.807, 20.741], [4.13, 8.627, 18.142], [1.143, 2.267, 24.938], [3.242, 1.641, 16.422], [6.166, 8.502, 18.232], [8.835, 8.856, 19.586], [6.4, 7.563, 22.966], [1.4, 3.908, 17.774], [3.182, 10.478, 18.4], [0.818, 8.858, 16.869], [6.748, 5.586, 18.918], [10.062, 6.277, 19.383], [4.651, 7.516, 24.918], [2.822, 5.168, 19.912], [10.104, 1.732, 20.662], [2.898, 10.284, 23.171], [9.234, 0.049, 17.49], [4.561, 0.918, 21.282], [4.648, 6.149, 23.446], [10.162, 7.366, 16.194], [9.723, 5.279, 15.807], [3.984, 8.839, 20.241], [7.77, 5.57, 11.602], [4.545, 6.643, 17.392], [3.866, 2.237, 18.014], [6.802, 5.507, 15.685], [4.82, 3.987, 14.934], [6.821, 7.158, 12.01], [2.585, 7.434, 18.739], [7.838, 9.691, 18.216], [3.957, 1.945, 13.984], [2.163, 2.479, 13.05], [8.264, 6.129, 21.331], [2.837, 2.223, 19.568], [8.155, 1.749, 14.885], [3.081, 10.151, 13.874], [0.656, 4.202, 16.161], [1.34, 6.143, 16.633], [7.578, 3.639, 20.822], [8.357, 4.138, 10.464], [4.08, 3.957, 17.676], [0.939, 0.338, 17.245], [0.621, 0.603, 19.232], [1.971, 4.163, 15.052], [2.624, 7.31, 14.023], [4.876, 8.745, 12.594], [3.89, 8.63, 14.249], [8.379, 7.758, 17.082], [5.66, 5.364, 14.252], [9.579, 3.09, 19.367]]}, "structure_after_r2SCAN": {"cell_angstrom": [10.5, 10.5, 30.0], "elements": "O O Si O Si O Si O O O O Si O Si O O Si O O O O O O Si O O O O Si O O O Si Si Si O O Si O O Si O Si O O Si Si O O Si O Si Si O Si Si O O O O O O O O O O O Si O O Si Si Hf O O Hf O Hf Hf O O O O O O Hf O Hf O O O O O Hf Hf O Hf Hf O O Hf Hf O O Hf Hf Hf O O Hf O Hf O O O O O O Hf Hf O O O Hf O Hf O O O O O O O O O O O O Hf O O O Hf Hf O O W O W O O O O W Ce O O O O O W O O O O Ce O O O O W O W O", "tags": "111000110001001010101111110011110111101001001100010100001011100110110101222222112212222211212222122111211211212111222212121211211121111121121121111111111111111111111111111111", "positions_angstrom": [[7.156, 4.691, 12.945], [3.41, 6.319, 9.321], [1.142, 3.55, 12.569], [10.055, 2.446, 8.806], [4.059, 4.326, 5.856], [10.076, 6.903, 7.648], [2.81, 7.743, 9.972], [8.044, 9.807, 14.052], [9.13, 8.247, 5.769], [6.52, 6.773, 7.611], [8.006, 0.011, 5.701], [2.862, 6.237, 12.665], [5.602, 4.932, 5.79], [1.937, 6.441, 5.548], [1.234, 7.579, 9.576], [5.473, 0.71, 6.438], [6.06, 8.46, 11.427], [7.048, 4.171, 7.843], [7.043, 9.734, 11.322], [9.766, 10.467, 7.554], [9.014, 0.301, 9.972], [5.627, 8.103, 9.868], [3.111, 9.363, 9.545], [3.053, 0.535, 9.241], [6.346, 2.782, 9.912], [9.526, 9.209, 11.942], [3.003, 5.303, 5.01], [2.064, 6.485, 7.173], [9.566, 9.539, 13.55], [5.864, 0.857, 14.384], [1.651, 4.059, 8.974], [5.312, 7.178, 14.491], [3.913, 1.186, 6.282], [8.514, 9.449, 10.684], [7.076, 4.127, 9.45], [2.857, 7.414, 11.538], [10.342, 3.209, 13.553], [9.46, 9.825, 6.064], [6.551, 5.558, 10.053], [7.665, 1.368, 7.896], [1.809, 9.397, 5.806], [8.197, 8.169, 9.618], [6.841, 5.403, 6.788], [6.835, 9.361, 7.814], [10.237, 8.306, 14.354], [0.916, 2.76, 9.643], [6.793, 7.977, 8.67], [0.389, 10.054, 5.28], [3.007, 0.001, 5.573], [4.862, 2.58, 10.523], [3.948, 2.685, 5.564], [3.139, 4.741, 8.885], [1.074, 7.456, 8.009], [0.328, 6.162, 5.243], [9.141, 1.09, 8.57], [9.542, 6.713, 6.121], [3.996, 3.814, 9.911], [3.537, 4.511, 7.337], [4.324, 1.114, 10.065], [4.966, 2.62, 12.121], [0.526, 3.235, 11.121], [3.166, 1.264, 7.728], [1.465, 8.93, 7.368], [1.719, 1.324, 9.754], [1.686, 5.13, 12.542], [2.218, 7.992, 5.044], [10.386, 0.458, 13.918], [7.329, 0.471, 14.956], [8.254, 5.712, 6.008], [4.218, 9.037, 15.923], [6.946, 0.243, 6.944], [9.915, 1.929, 14.486], [10.414, 8.917, 24.326], [3.411, 2.42, 22.757], [8.66, 4.824, 24.753], [8.663, 1.01, 23.238], [10.409, 2.422, 22.754], [5.162, 1.01, 23.241], [6.872, 5.3, 20.583], [7.629, 0.521, 19.071], [3.411, 7.668, 22.741], [1.662, 10.062, 24.758], [9.449, 6.242, 11.823], [8.666, 10.066, 24.759], [10.413, 5.14, 22.938], [6.913, 8.919, 24.33], [6.911, 10.394, 22.948], [1.664, 6.255, 23.221], [8.767, 1.238, 21.133], [7.141, 10.372, 16.446], [5.159, 10.065, 24.763], [1.483, 6.409, 21.181], [10.418, 7.668, 22.738], [3.413, 3.673, 24.339], [6.912, 3.676, 24.334], [8.66, 2.38, 24.71], [3.344, 7.26, 20.578], [10.411, 3.674, 24.336], [10.414, 10.394, 22.942], [4.33, 5.572, 12.799], [3.395, 3.685, 20.934], [10.33, 4.979, 20.331], [5.164, 2.378, 24.714], [1.373, 3.708, 21.0], [6.927, 2.046, 20.523], [1.663, 1.009, 23.236], [3.254, 5.713, 17.712], [5.149, 6.359, 21.143], [1.662, 7.619, 24.696], [3.363, 10.594, 20.356], [1.663, 4.818, 24.754], [7.032, 6.704, 17.168], [1.801, 1.059, 21.22], [0.278, 2.335, 15.869], [6.912, 5.141, 22.933], [8.665, 7.626, 24.692], [6.908, 2.421, 22.754], [3.414, 5.138, 22.94], [10.613, 7.981, 20.514], [8.663, 6.259, 23.219], [5.485, 3.691, 20.669], [5.164, 4.822, 24.755], [5.875, 1.921, 18.347], [3.412, 8.916, 24.329], [1.877, 8.929, 20.537], [4.579, 8.736, 17.977], [1.658, 2.375, 24.711], [3.548, 1.712, 16.286], [6.612, 8.541, 18.13], [9.274, 8.974, 19.373], [6.914, 7.671, 22.74], [1.876, 3.914, 17.631], [3.576, 10.565, 18.303], [1.229, 8.831, 16.749], [7.218, 5.595, 18.688], [10.615, 6.519, 19.127], [5.166, 7.625, 24.692], [3.299, 5.286, 19.707], [10.591, 1.967, 20.471], [3.412, 10.393, 22.945], [9.578, -0.03, 17.073], [5.098, 1.001, 21.091], [5.163, 6.257, 23.219], [10.537, 7.381, 16.072], [10.064, 5.297, 15.806], [4.498, 8.906, 20.082], [7.898, 5.622, 11.524], [4.978, 6.743, 17.226], [4.258, 2.322, 17.851], [7.068, 5.652, 15.434], [5.022, 4.085, 14.834], [6.881, 7.166, 12.016], [3.046, 7.54, 18.545], [8.231, 9.756, 18.008], [4.082, 2.007, 13.926], [2.298, 2.467, 12.867], [8.782, 6.231, 21.1], [3.304, 2.304, 19.442], [8.341, 1.79, 14.842], [3.132, 10.192, 13.856], [0.989, 4.187, 16.097], [1.749, 6.132, 16.454], [8.056, 3.712, 20.618], [8.466, 4.229, 10.352], [4.511, 4.038, 17.516], [1.312, 0.327, 17.083], [0.786, 0.83, 18.931], [2.203, 4.08, 14.877], [2.725, 7.33, 13.971], [4.928, 8.828, 12.526], [3.982, 8.674, 14.175], [8.762, 7.801, 16.911], [5.83, 5.443, 14.095], [10.129, 3.398, 19.202]]}, "run_times": ["melt and quench of 2 cells with the learned potential PET-MAD, 64 runs (174 atoms): 2,205 to 5,605 s each on 4 vCPUs (AMD EPYC, Intel Xeon).", "r²SCAN relaxation, 128 runs (174 atoms): 479 to 16,549 s each on 16 vCPUs (AMD EPYC, Intel Xeon).", "HSE06 single point, 4 runs (174 atoms): 662 to 1,140 s each on 16 vCPUs (AMD EPYC, Intel Xeon)."]}